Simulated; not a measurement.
{"material": "amorphous Al₈₇Si₁₃ oxide", "nominal_atomic_percent": {"Al": 33.92, "O": 61.01, "Si": 5.07}, "how_its_cells_were_made": "The learned potential PET-MAD-S 1.6 cooled 6 melts of about 100 atoms (starting temperature 3000 to 3500 K) at 66 to 77 K/ps, with its pressure corrected to DFT's, to 45% of their starting temperature, and then to 300 K in a few ps. VASP, in r²SCAN+rVV10 without spin, then relaxed each glass's atoms and volume at 0 K. Springs kept the hot anions from pairing. So fast a quench leaves more disorder than a real glass has, and the composition may really crystallise or unmix.", "cell": "Number 1 of 6. One cell's values scatter about the glass's.", "atoms_in_the_cell": {"Al": 34, "O": 61, "Si": 5}, "structure": {"method": "A learned potential's quench, last relaxed in r²SCAN+rVV10 by our DFT code.", "cubic_cell_side_angstrom": 10.301, "positions_angstrom": {"Al": [[0.38, 8.5, 2.58], [7.92, 6.66, 6.18], [6.61, 2.58, 3.67], [3.18, 6.11, 8.21], [3.91, 4.53, 3.88], [3.33, 8.78, 6.56], [1.2, 8.59, 8.72], [7.94, 3.9, 7.66], [5.56, 7.15, 7.29], [9.12, 9.42, 7.51], [4.6, 1.97, 1.7], [3.5, 0.6, 8.83], [2.86, 1.02, 5.72], [1.94, 3.92, 6.25], [5.23, 9.5, 1.87], [5.07, 3.25, 5.95], [9.4, 2.94, 2.41], [1.98, 3.27, 9.1], [5.17, 0.09, 4.61], [5.95, 2.41, 8.94], [9.34, 1.51, 9.69], [9.09, 3.71, 5.27], [2.59, 9.45, 1.06], [2.18, 4.09, 1.85], [1.33, 6.51, 0.48], [8.68, 6.76, 9.12], [8.65, 6.84, 1.84], [7.35, 3.16, 0.55], [0.57, 5.43, 4.04], [0.04, 1.62, 7.2], [8.72, 0.74, 4.65], [10.02, 4.42, 9.87], [5.98, 7.21, 3.89], [4.05, 6.62, 1.88]], "O": [[1.17, 6.68, 5.17], [0.43, 4.37, 5.6], [1.45, 4.41, 0.09], [10.09, 0.37, 8.51], [2.09, 4.64, 3.55], [1.36, 10.26, 2.17], [1.66, 2.18, 6.65], [5.22, 5.71, 1.05], [6.7, 4.4, 9.67], [9.08, 8.62, 1.67], [5.6, 3.83, 4.35], [0.29, 2.71, 9.02], [9.85, 6.17, 0.3], [3.3, 2.23, 9.37], [7.89, 2.32, 4.81], [9.55, 0.3, 6.14], [3.94, 0.4, 1.27], [6.49, 0.03, 5.82], [4.49, 6.23, 3.54], [9.13, 3.5, 0.71], [3.57, 9.66, 5.05], [3.57, 4.18, 5.65], [1.35, 8.15, 1.12], [2.28, 1.54, 4.14], [4.52, 1.63, 5.66], [5.52, 8.92, 3.52], [7.42, 6.76, 0.13], [4.01, 8.29, 1.38], [1.98, 6.99, 9.14], [4.98, 6.21, 8.8], [1.38, 8.58, 6.87], [9.05, 5.04, 8.55], [3.8, 3.43, 2.24], [5.09, 8.85, 7.48], [9.11, 2.81, 6.88], [5.47, 1.28, 3.17], [6.11, 3.36, 7.39], [7.53, 2.91, 2.28], [7.97, 10.24, 3.32], [9.49, 4.27, 3.55], [9.21, 7.91, 6.14], [2.39, 4.54, 7.91], [7.55, 9.75, 8.12], [1.06, 2.64, 1.97], [6.72, 9.71, 1.05], [3.7, 7.03, 6.83], [2.96, 0.11, 7.28], [5.32, 0.83, 8.39], [7.33, 6.91, 7.85], [0.44, 9.02, 4.27], [5.73, 2.35, 0.41], [2.4, 9.69, 9.59], [2.58, 5.86, 1.49], [8.03, 4.93, 6.07], [7.38, 6.73, 3.02], [9.76, 8.14, 8.71], [6.28, 7.06, 5.62], [9.97, 1.56, 3.58], [7.79, 2.31, 9.17], [10.22, 6.69, 2.83], [8.97, 0.85, 0.96]], "Si": [[0.48, 8.04, 5.54], [6.08, 5.85, 10.05], [1.2, 1.35, 3.01], [6.18, 10.08, 7.39], [8.14, 9.97, 1.74]]}}, "density": {"method": "The volume that VASP's r²SCAN+rVV10 gave after the learned potential's quench.", "known_error": "It was 4% from the measured density (root mean square) in 45 oxide glasses and dense films.", "g_per_cm3": 3.09}, "thermal_conductivity": {"method": "Calculated by the harmonic theory of Allen and Feldman, in r²SCAN+rVV10 without spin, by our plane-wave PAW DFT code. That relaxed the cell's atoms again at its volume, to 0.003 eV/Å, and found its force constants by perturbation theory, at 500 eV and Γ. They were interpolated to 4×4×4 wavevectors, with the long-ranged forces of the Born charges. A mode's diffusivity sums its couplings to the others by the heat flux, and we gave that sum's delta function a Gaussian's standard deviation of 1.6 meV, which is four spacings of the lower half of the modes. The modes have Bose–Einstein statistics, and the structure is frozen at every temperature. Anharmonicity, the long free paths of sound waves, any electrons' heat and a film's interfaces are left out.", "known_error": "It usually reads low, and it failed its check on films. For about 55 bulk oxide glasses at room temperature, it gave a median 0.8 of the measured value, and 0.65 to 1.1 for eight in ten. About a quarter of those were measured as diffusivities, which we multiplied by our own heat capacities. For 19 oxide and nitride films the median was 0.8 too, but that range was 0.5 to 1.6, and it predicted the changes between one laboratory's films no better than assuming none. In–Zn and In–Ga–Zn oxides read 0.45 to 0.75, and no oxide of Hf or Zr could be checked. Other temperatures are nearly unchecked, and the cold values can be much lower still, as Si₃N₄'s was at 100 K.", "cautions": ["Some of these results are doubtful; see the notes after them."], "at_300_k_w_per_m_k": 1.48, "along_x_y_and_z_at_300_k_w_per_m_k": [1.48, 1.46, 1.51], "by_temperature_w_per_m_k": {"100 K": 0.567, "150 K": 0.895, "200 K": 1.15, "250 K": 1.34, "300 K": 1.48, "400 K": 1.67, "500 K": 1.77, "600 K": 1.84}, "notes_on_the_results": {"cautions": ["In this cell, some interpolated modes away from Γ are imaginary, and are left out."]}}, "dielectric_response": {"method": "Perturbation theory in r²SCAN+rVV10 by our DFT code, on a shifted 2×2×2 mesh, with the ions' part from the harmonic modes at Γ. One soft mode can dominate that part in a cell.", "known_error": "These weren't themselves checked against measurements. In 356 oxide cells both constants were a median 2% above those of a method in VASP, whose static constant erred by about 25% against measured oxides. That one was 1.6 to 1.8 times too high for five of nine films with much La or Zr, and only 0.4 to 0.6 of the four highest measured constants, those of Nb₂O₅, SrTa₂O₆, LaLuO₃ and a bismuth borate.", "electronic_dielectric_constant": 2.76, "static_dielectric_constant": 8.33, "mean_born_charges_e": {"Al": 2.78, "O": -1.81, "Si": 3.17}}, "run_times": ["r²SCAN+rVV10 relaxation, perturbation theory with a field and Allen–Feldman sums in our DFT code (100 atoms): 404 s on 16 vCPUs (AMD EPYC)."]}